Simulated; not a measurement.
{"formula": "Bi2(CO3)3", "space_group": "I2_13", "property": "Seebeck coefficient against doping and temperature", "of": {"carriers": "electrons"}, "method": {"name": "Boltzmann equation at a constant relaxation time, on r²SCAN's bands with spin–orbit coupling", "program": "The DFT code and BoltzTraP2 26.3.1", "known_error": "In our only tests with gaps over 1 eV in r²SCAN, on three oxides and TiCoSb, whose gaps reach 2.2 eV, it fell short of all 14 measured coefficients, typically by a third."}, "notes": ["BoltzTraP2 interpolated the bands from 53 k-points that symmetry leaves distinct, and misses further points near the edges by about 2 meV.", "Each mass is that of one parabolic band with as many electrons and the same conductivity or Seebeck coefficient.", "While one sign of carrier conducts, the coefficient depends on how the relaxation time changes with energy, and not on its length. The second set of values has scattering in proportion to the density of states, which in doped crystals missed measurements by more, nearly always falling short, and sometimes had the wrong sign.", "The highest power factor is sought among the dopings of 10¹⁷ to 10²¹ per cm³ that give the coefficient the carriers' own sign, and leave the Fermi level within 0.5 eV of the gap.", "Doping only moves the Fermi level in the static crystal's bands, which is crude at 10²¹ per cm³. Phonon drag and polarons are left out, and whether the crystal can be so doped or so heated isn't calculated.", "The remaining notes are on the crystal's structure and ground state.", "With spin–orbit coupling a gap in r²SCAN is usually too narrow, so it needn't be nearer the real one than the gap without."], "structure": {"cell": {"a": 9.42}, "sites": [["Bi", "8a", 0.0311, 0.0311, 0.0311], ["C", "12b", 0.3332, 0, 0.25], ["O", "12b", 0.4684, 0, 0.25], ["O", "24c", 0.0006, 0.1307, 0.2668]], "relaxed_in": "r²SCAN", "starting_structure": "a guess, made by putting other elements into another crystal's structure, and relaxing or resizing it with learned potentials"}, "values": {"net_doping_per_cm3": [1e+18, 1e+19, 1e+20, 1e+21], "seebeck_coefficient_microvolt_per_K": {"300 K": [-644, -446, -250, -76], "600 K": [-717, -518, -321, -132], "900 K": [-757, -559, -361, -166]}, "seebeck_coefficient_with_scattering_by_density_of_states_microvolt_per_K": {"300 K": [-602, -404, -210, -40], "600 K": [-678, -479, -282, -94], "900 K": [-724, -526, -328, -137]}, "conductivity_over_relaxation_time_1e18_per_ohm_m_s": {"300 K": [0.014, 0.14, 1.3, 9.6], "600 K": [0.0094, 0.094, 0.92, 7.5], "900 K": [0.007, 0.07, 0.69, 5.9]}, "fermi_level_above_the_conduction_band_bottom_eV": {"300 K": [-0.14, -0.08, -0.02, 0.08], "600 K": [-0.33, -0.21, -0.09, 0.05], "900 K": [-0.55, -0.37, -0.19, 0.01]}, "conductivity_mass_in_electron_masses": {"300 K": [2.0, 2.1, 2.1, 2.9], "600 K": [3.0, 3.0, 3.1, 3.8], "900 K": [4.0, 4.0, 4.1, 4.8]}, "seebeck_mass_in_electron_masses": {"300 K": [3.2, 3.2, 3.2, 2.6], "600 K": [2.8, 2.8, 2.8, 2.5], "900 K": [2.6, 2.6, 2.5, 2.4]}, "highest_power_factor_over_relaxation_time_1e10_W_per_m_K2_s": {"300 K": 9.6, "600 K": 14, "900 K": 17}, "doping_at_that_power_factor_per_cm3": {"300 K": 3e+20, "600 K": 5e+20, "900 K": 8e+20}, "seebeck_coefficient_at_that_power_factor_microvolt_per_K": {"300 K": -174, "600 K": -183, "900 K": -188}, "gap_of_these_bands_eV": 3.5}, "ground_state": {"method": "r²SCAN", "program": "dft", "energy_above_hull_meV_per_atom": 0, "magnetic_order": "none"}, "notes_on_the_results": {"notes": ["The bands have a gap of 3.50 eV, against a gap of 4.38 eV without spin–orbit coupling.", "Within 0.3 eV of their bottom, the conduction bands have minima at a point near k = (0.4, 0, 0) (6 valleys, in one spin–orbit branch), at H (one valley, in one spin–orbit branch, 0.06 eV higher), at a point near k = (0.87, 0.13, 0.13) (one valley, in one spin–orbit branch, 0.15 eV higher), at a point near k = (0.9, 0.08, 0.08) (one valley, in one spin–orbit branch, 0.19 eV higher) and further off at other points. Here k is in the reciprocal axes of the conventional cell. Valleys with a barrier of under 15 meV between them count as one. Where the coupling parts the spins, a valley that is named for a point may lie beside it.", "The remaining notes are on the crystal's structure and ground state.", "Without spin–orbit coupling, a wide gap in r²SCAN of an oxide of Bi is typically within about 10% of the measured edge of absorption."]}, "run_times": {"this_property": ["r²SCAN+SOC single point with band energies, 3 runs (28 atoms, 3×3×3 k-mesh): from 14 s (bands at 11 k-points) to 58 s (bands at 64 k-points) on 16 vCPUs, summing to 91 s.", "BoltzTraP2, band interpolation and Boltzmann transport (28 atoms, 30 bands, 53 irreducible k-points): 6 s on 4 vCPUs (AMD EPYC).", "BoltzTraP2, band interpolation and search for valleys (28 atoms, 30 bands, 53 irreducible k-points): 3 s on 4 vCPUs (AMD EPYC).", "Together these used 25 vCPU-minutes."]}}